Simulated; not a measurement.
{"formula": "NbCr2", "space_group": "Fd-3m", "property": "the elastic constants, and the bulk, shear and Young's moduli", "method": {"name": "small strains, starting from the crystal as relaxed in r²SCAN", "program": "VASP 6.6.1", "run_in": "r²SCAN", "as_run": ["VASP strained the relaxed crystal, in r²SCAN."], "in_general": "The cell is strained slightly along each independent direction, its atoms are relaxed, and the elastic constants are read from the stresses, in the ground state's own method and magnetic order. The moduli are Hill's means for a dense polycrystal at 0 K. They say how a perfect crystal gives at first, and nothing of when it yields or breaks. Our DFT code, VASP or ABINIT gives the forces and stresses, and our own scripts fit the constants to them. Outside our DFT code they also relax the atoms, and they correct VASP's stress for its cutoff."}, "notes": ["VASP strained the relaxed crystal, in r²SCAN."], "structure": {"origin_choice": 2, "cell": {"a": 6.917}, "sites": [["Nb", "8a", 0.125, 0.125, 0.125], ["Cr", "16d", 0.5, 0.5, 0.5]], "relaxed_in": "r²SCAN", "starting_structure": "a measured one from the Crystallography Open Database"}, "values": {"bulk_modulus_in_GPa": 243, "shear_modulus_in_GPa": 64, "Young's_modulus_in_GPa": 177}, "notes_on_the_results": {"notes": ["Elastic constants in GPa (atoms relaxed under strains of about 2%): C₁₁ = 312, C₁₂ = 209, C₄₄ = 74.4.", "A polycrystal, by Hill's mean: bulk modulus 243 GPa, shear modulus 64.1 GPa, Young's modulus 177 GPa, Poisson's ratio 0.38."]}, "run_times": {"this_calculation": ["The learned potential PET-OMat, finite-difference Hessian to precondition DFT's relaxation, 2 runs (6 atoms): 7 s each on 4 vCPUs (Intel Xeon).", "VASP, r²SCAN relaxation in a fixed cell for the elastic constants, 2 runs (6 atoms, 14×14×14 k-mesh, 2 steps): 20 to 22 min each on 16 vCPUs.", "Together these used 11 vCPU-hours."]}}